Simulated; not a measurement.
{"formula": "SrNiCoF6", "space_group": "P-31c", "property": "lattice thermal conductivity", "of": {"temperature_K": 600}, "method": {"name": "the phonons' Boltzmann equation with three-phonon, four-phonon and isotope scattering but none by spins, and wave-like tunnelling between branches, on forces from r²SCAN+U", "program": "The DFT code, phono3py 4.13 and FourPhonon 1.3, with our own scripts for the force constants", "known_error": "In our tests near 300 K, some in PBEsol, crystals that were too anharmonic for this method or had imaginary modes came out at 0.3 to 4 times the measured value."}, "notes": ["The crystal is taken as perfectly ordered, and any mixing of its elements on one kind of site, as in a solid solution, would usually lower the conductivity, and greatly if their masses differ widely.", "The forces are those of the ferromagnetic state that was calculated, at 0 K. Heat that the spins carry is left out, and so is their scattering of phonons. That scattering would lower the lattice's part, above all where the spins are disordered. In our test at 300 K, MnF₂, MnO and MnTe, and NiO and Fe₂O₃ with a U, came out at 0.7 to 1.4 times their measured conductivities, but Cr₂O₃ at 3.4 times.", "Wavevectors q are in the reciprocal axes of the conventional cell.", "The remaining notes are on the crystal's structure and ground state.", "In our tests on five chlorides and bromides, the gap in r²SCAN with a U was up to 1.5 eV too narrow. We have tested no fluoride, whose gap may be several eV too narrow.", "r²SCAN+U can choose the wrong magnetic order, or give one to a crystal that really has none."], "caution": "Some of these results are doubtful; see the notes after them.", "values": {"conductivity_W_per_m_K": null}, "structure": {"cell": {"a": 5.31, "c": 10.403}, "sites": [["Sr", "2b", 0, 0, 0], ["Ni", "2c", "1/3", "2/3", 0.25], ["Co", "2d", "2/3", "1/3", 0.25], ["F", "12i", 0.0049, 0.363, 0.1441]], "relaxed_in": "r²SCAN+U (U = 2.4 eV on Ni and 2.3 eV on Co)", "starting_structure": "a calculated one from the Alexandria database"}, "ground_state": {"method": "r²SCAN+U", "program": "dft", "energy_above_hull_meV_per_atom": 21, "magnetic_order": "ferromagnetic", "kind_of_order_is_decided_in_this_method": false}, "notes_on_the_results": {"notes": ["Those differ slightly, which adds to the error of any difference between the runs, and can by itself fail a check.", "The conductivity isn't settled, since in displacements as large as thermal motion's at 600 K the cubic forces are 32.4% of the harmonic ones, and we trust force constants of the lattice at rest only up to 30%. Its phonons' widths are on average 7.1% of their frequencies. The fitted force constants give no imaginary phonon.", "The solution itself came to 2.02 W/(m K), as a mean over directions. That and the figures below may be far off, and count as no values. In our tests, crystals that were too anharmonic mostly came out at 0.4 to 0.9 times their measured conductivities, but CuI at 4 times. The force constants were fitted to the forces in 78 randomly displaced supercells, with Born charges found by perturbation theory with PBEsol+U, on the crystal as relaxed in that, with a U of 3.32 eV on Co and 6.2 eV on Ni.", "By direction, the solution came to 2.17 W/(m K) in the plane of a and b, and 1.72 along c.", "The heat capacity is 2.83 MJ/(m³ K). In displacements as large as classical thermal motion's, the cubic forces are 32% of the harmonic ones. The strongest bonds set that figure, which says little of a loosely held atom. Over all the modes, most of which carry little heat, the phonons' widths are on average 7.1% of their frequencies. Four-phonon collisions make 18% of the scattering of those that carry the heat.", "Half of the heat is carried by phonons below 54 cm⁻¹, and nine tenths below 132, in a spectrum that reaches 482. Half is carried by free paths of over 9.0 nm, in modes that hold 0.85% of the heat capacity. Half is carried by phonons that are faster than 2.5 km/s, and half by those that live longer than 3.2 ps. These medians follow whichever modes still carry the heat, so more scattering can raise them.", "By frequency, in steps of 25 cm⁻¹ from zero, the shares of the heat are 11, 36, 26, 10, 6, 3, 2, 1 and 2%, with 4% above 225. By branch, counted from the lowest at each wavevector, the first 6 carry 20, 24, 21, 7, 5 and 4%, and the other 48 together 20%.", "These are the 8 modes with the largest shares of the heat on this mesh of 405 wavevectors, each with its number of equivalent wavevectors, its frequency, speed and lifetime, and their joint share: branch 3 at q = (1/9, 0, 0), ×6, 42 cm⁻¹, 5.2 km/s, 8.0 ps, 6.6%; branch 1 at q = (1/9, 0, 1/5), ×12, 23 cm⁻¹, 2.5 km/s, 20 ps, 6.4%; branch 2 at q = (1/9, 0, 1/5), ×12, 27 cm⁻¹, 3.2 km/s, 11 ps, 5.4%; branch 3 at q = (1/9, 0, 1/5), ×12, 54 cm⁻¹, 4.8 km/s, 4.2 ps, 4.8%; branch 2 at q = (1/9, 0, 0), ×6, 26 cm⁻¹, 3.2 km/s, 14 ps, 4.3%; branch 2 at q = (2/9, 0, 1/5), ×12, 49 cm⁻¹, 3.3 km/s, 5.0 ps, 2.1%; branch 3 at q = (0, 0, 1/5), ×2, 29 cm⁻¹, 4.4 km/s, 11 ps, 1.8%; branch 2 at q = (1/9, 0, 2/5), ×12, 44 cm⁻¹, 3.5 km/s, 3.7 ps, 1.8%. The modes nearest Γ also stand for the longer waves that the mesh misses, so their shares, and those of the lowest frequencies, depend on the mesh. The four-phonon rates are sampled at random, so the lifetime and share of a mode that is scattered mostly that way can be far off.", "It would be 18% higher without four-phonon scattering, the same with one isotope of each element, and the same by relaxation times. Tunnelling between modes gives 26% of it, or 0.53 W/(m K), which is left out of the shares of the heat above. Our own correction for the longest sound waves, which phono3py's mesh samples poorly, gives 10% of the conductivity. In grains of 100 nm, whose walls scatter every phonon, it is 1.78 W/(m K), or 88% as much. That includes 0.53 W/(m K) of tunnelling, which was calculated again with the walls' scattering added to the modes' widths. Of the heat in those grains, tunnelling aside, half is carried below 57 cm⁻¹ and nine tenths below 150, and the lowest three branches carry 59%. With tunnelling, the conductivity within such a grain is 1.91 W/(m K) along a, 1.91 along b and 1.53 along c. Tunnelling isn't calculated again for the mean values without four-phonon scattering and with one isotope of each element, but is held at 0.53 W/(m K).", "By the fitted force constants, the lowest optical mode at Γ is 80 cm⁻¹, moving the atoms mostly perpendicular to c, with 50% of its kinetic energy on F, 25% on Ni and 25% on Co; and the lowest mode of the waves that double the cell, at M, is 33 cm⁻¹, moving the atoms mostly perpendicular to c, with 41% of its kinetic energy on Sr, 33% on F, 15% on Co and 11% on Ni. Under 40 cm⁻¹ the fit can be off by tens of cm⁻¹, and can hide a weak instability. A mode can be low because its atoms are heavy, so these shares needn't show which atom is held most loosely.", "At 600 K its phonons are strongly damped. Heat then also shifts their frequencies, which is left out, and can change the value by a third or more.", "A separate calculation of its harmonic spectrum, by frozen waves, found no imaginary mode at its own wavevectors.", "The remaining notes are on the crystal's structure and ground state.", "The magnetic order is undecided, since the lowest states are too close to rank with confidence."]}, "run_times": {"this_property": ["Drawing of randomly displaced supercells: 2 s on 4 vCPUs (AMD EPYC).", "r²SCAN+U single point, 76 runs (spin-polarised): from 10 s (54 atoms, 4 k-points) to 2.1 min (90 atoms, 6 k-points) on 16 vCPUs, summing to 49 min.", "r²SCAN+U single point, 6 runs (54 atoms, 3 k-points, spin-polarised): 57 to 86 s each on 4 vCPUs (Intel Xeon), summing to 6.9 min.", "PBEsol+U single point (18 atoms, 48 k-points, spin-polarised): 23 s on 4 vCPUs (Intel Xeon).", "PBEsol+U search for the lowest filling of the orbitals, 2 runs (18 atoms, 12 k-points, spin-polarised, light settings): 11 s to 1.8 min each on 4 vCPUs (Intel Xeon).", "PBEsol+U single point, 4 runs (18 atoms, spin-polarised): from 11 s (32 k-points, light settings) to 40 s (196 k-points) on 4 vCPUs (Intel Xeon), summing to 82 s.", "PBEsol+U relaxation (18 atoms, 48 k-points, spin-polarised, 5 steps): 34 s on 4 vCPUs (Intel Xeon).", "PBEsol+U single point with band energies (18 atoms, 196 k-points, bands at 37 k-points, spin-polarised): 9 s on 16 vCPUs (AMD EPYC).", "PBEsol+U single point with band energies (18 atoms, 196 k-points, bands at 9 k-points, spin-polarised): 37 s on 4 vCPUs (Intel Xeon).", "PBEsol+U DFPT permittivity and Born charges with their ground state (18 atoms, 48 k-points, spin-polarised): 1.8 min on 16 vCPUs (AMD EPYC).", "phono3py and FourPhonon, phonon Boltzmann transport with three-phonon scattering and randomly sampled four-phonon processes, after a fit of force constants to given forces (18 atoms, 405 three-phonon q-points): 3.6 min on 16 vCPUs (AMD EPYC).", "Together these used 15 vCPU-hours."]}}